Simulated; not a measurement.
{"formula": "K2CO3", "space_group": "C2/c", "property": "relaxed structure and formation energy", "method": {"name": "r²SCAN", "program": "dft", "known_error": "On oxides and halides in our tests, it missed measured formation enthalpies by 0.07 eV per atom and volumes by 1% on average. Its competing phases and elements may have used one too. Put on one zero, their energies agreed within 0.13 meV per atom in nine of ten, but about one magnetic run in fifty ended in another state."}, "notes": ["A learned potential took the relaxation's first steps, and DFT finished it. No distortion of lower symmetry was looked for, except any that an order of spins or orbitals brings, so the crystal may be unstable against one.", "The hull is built from a list of measured and predicted phases of these elements, in the same method. Most of those were relaxed by a learned potential and then loosely by DFT, which in a few left the potential's cell as it was.", "A label such as K1 counts that element's sites, in the structure's order.", "The formation energy is relative to bcc K, graphite and O₂ molecules.", "The gap in r²SCAN is typically 20 to 30% too narrow, by our tests."], "caution": "Some of these results are doubtful; see the notes after them.", "structure": {"cell": {"a": 5.592, "b": 10.033, "c": 6.752, "beta": 100.83}, "sites": [["K", "4a", 0, 0, 0], ["K", "4e", 0, 0.3344, 0.25], ["C", "4e", 0, 0.6681, 0.25], ["O", "4e", 0, 0.7969, 0.25], ["O", "8f", 0.1719, 0.3959, 0.6872]], "relaxed_in": "r²SCAN", "before_relaxation": {"source": "a calculated one from the Materials Project", "space_group": "C2/c", "cell": {"a": 5.596, "b": 10.029, "c": 6.706, "beta": 101.02}, "sites": [["K", "4a", 0, 0, 0], ["K", "4e", 0, 0.3345, 0.25], ["C", "4e", 0, 0.6676, 0.25], ["O", "4e", 0, 0.7969, 0.25], ["O", "8f", 0.1724, 0.3966, 0.687]]}}, "values": {"formation_energy_eV_per_atom": -1.912, "energy_above_hull_meV_per_atom": 0, "cohesive_energy_eV_per_atom": 4.88, "band_gap_eV": 4.61, "gap_is_direct": true, "least_direct_gap_eV": 4.61, "density_g_per_cm3": 2.47, "volume_Å3_per_atom": 15.5, "magnetic_order": "none", "dimensions_of_bonding": 3, "is_polar": false, "nearest_neighbours_Å": {"C–O": 1.29, "K–O": 2.63}, "neighbours": {"K1": "6 O (2 at 2.63, 2 at 2.65 and 2 at 2.73 Å) [KO₆ octahedron, angles 83 to 97°]", "K2": "8 O (2 at 2.82, 4 at 2.93 and 2 at 2.99 Å)", "C": "3 O at 1.29 Å", "O1": "1 C at 1.29 Å and 4 K (2 at 2.65 and 2 at 2.82 Å)", "O2": "1 C at 1.29 Å and 5 K at 2.63 to 2.99 Å"}, "shortest_distances_of_other_pairs_Å": {"K–C": 3.26, "K–K": 3.38}, "lowest_mixture_of_other_formulas": [{"formula": "K2C2O5", "space_group": "P2_1", "share_of_atoms": 0.5, "formation_energy_eV_per_atom": -1.768, "structure_is_from": "our own calculations"}, {"formula": "K4CO4", "space_group": "P4_2/nmc", "share_of_atoms": 0.5, "formation_energy_eV_per_atom": -1.524, "structure_is_from": "the Materials Project"}], "energy_above_that_mixture_meV_per_atom": -267}, "measured": ["Measured on K2CO3 (monoclinic, P21/c): density 2.43 g/cm³ (given as specific gravity).", "Measured on K2CO3 (P21/c): density 2.43 g/cm³ (298 K).", "Measured on K2CO3 (P21/c): density 2428 kg/m³ (293 K).", "Measured on K2CO3 (P21/c): formation enthalpy -1150.2 kJ/mol (powder, 298.15 K, solution calorimetry).", "Measured on K2CO3 (P21/c): formation enthalpy -1150.2 kJ/mol, or -1.9868 eV/atom (powder, 298.15 K, solution calorimetry).", "Measured on K2CO3 (P21/c): volume 15.66 Å³/atom (diffraction).", "Measured on K2CO3 (P21/c): volume 15.71 Å³/atom (diffraction)."], "notes_on_the_results": {"notes": ["In a separate calculation of its elastic constants at 0 K, a strain lowered the structure's energy, so it came out mechanically unstable. These values are for it undistorted.", "Another structure of this formula, a measured one (COD 9009644) in space group P2_1/c, lies 2 meV per atom below the crystal, which counts as a tie, and has nearly the same volume.", "The relaxed crystal is itself among the listed phases, one from the Materials Project, and the Materials Project or the COD lists a sample in its space group.", "No moments survive from a start with parallel spins.", "The band gap is direct, at Γ."]}, "run_times": {"relaxation_and_ground_state": ["r²SCAN single point, 2 runs (12 atoms): 8 s (48 k-points, spin-polarised) and 16 s (245 k-points) on 4 vCPUs (AMD EPYC).", "r²SCAN relaxation (12 atoms, 48 k-points, 5 steps): 14 s on 4 vCPUs (AMD EPYC).", "r²SCAN single point with band energies (12 atoms, 48 k-points, bands at 113 k-points): 6 s on 16 vCPUs (AMD EPYC).", "r²SCAN single point with band energies (12 atoms, 48 k-points, bands at 16 k-points): 7 s on 4 vCPUs (AMD EPYC).", "Together these used 4.6 vCPU-minutes."]}}